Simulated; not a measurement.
{"material": "amorphous SiO₂/largely crystalline HfO₂ with an oxide layer of 50% Be and 50% Ge", "family": "dipole layers between amorphous silica and largely crystalline hafnia", "design": {"dopant": "Be", "codopant": "Ge", "share": 50}, "added_cations_1e14_per_cm2": {"Be": 3.63, "Ge": 3.63}, "method": "Learned potentials made this structure. NEP89 quenched the two films, and PET-MAD relaxed them, and then, with every mass set to 25 u, melted the middle of the stack at 5000 K, held it at 3200 K for 4.5 ps, cooled it to 1400 K in 9 ps and then to 100 K, and relaxed it. r²SCAN at 500 eV (PAW, Γ point, dipole correction) then relaxed it for up to 12 steps, towards 0.12 eV/Å. Atoms tagged 0 stayed where the potentials put them, and those tagged 2 moved as one body. The undoped stacks' and crystalline oxides' values were calculated beforehand in the DFT code, with the same PAW files. A threshold shift is the vacuum step of a blank, which is the same stack with a layer of HfO₂, less this stack's.", "check_against_measurements": "This method missed its check: for six elements, differences between mean shifts were 0.32 V off, where 0.25 was allowed and predicting no change gives 0.44. That supports a large change's direction, and not its size. The other quantities are unchecked. No measured shift was compared for Be. No measured shift was compared for Ge.", "limits": "There is no silicon channel, gate metal or fixed charge, and the layer was put at the interface by hand. The potentials have no explicit long-range electrostatics. PET-MAD's energies favour large dipoles more than r²SCAN's do, so it probably exaggerates differences between layers. The slab's free faces can set its gap. The melt's height is fixed by an assumed volume for each oxide, which the added thickness mostly repeats.", "note": "This is one small glass. Its step scatters from glass to glass by 0.6 to 1.2 V, depending on the layer, so only the mean of many is a prediction. A state's shares are as the DFT code divides it among the atoms, and another division would give other shares.", "zero_of_the_shifts": "The blank only adds HfO₂ to HfO₂, which should shift nothing, yet its vacuum step lies 0.26 ± 0.05 V from that of the stack with no layer, for an unknown cause. So the zero of these shifts is unsure by about that much, and those from the blank were mostly more negative than the measured ones.", "threshold_shift_of_all_cells_V": {"mean": 0.158, "standard_error": 0.072, "cells": 126, "mean_from_the_stack_with_no_layer": 0.423}, "r2SCAN": {"vacuum_step_hafnia_less_silica_eV": -1.972, "slab_gap_eV": 3.882, "highest_filled_state_shares": {"O": 0.96, "Si": 0.03, "Hf": 0.01, "Be": 0.0, "Ge": 0.0}, "lowest_empty_state_shares": {"O": 0.48, "Si": 0.0, "Hf": 0.33, "Be": 0.0, "Ge": 0.19}, "threshold_shift_V": 0.62, "largest_force_left_eV_per_angstrom": 0.051, "dopants": {"Be": {"effective_coordination_number": 3.02, "oxygen_bond_angstrom": 1.571, "share_of_its_oxygens_on_Si": 0.4, "share_of_its_oxygens_on_Hf": 0.6}, "Ge": {"effective_coordination_number": 3.96, "oxygen_bond_angstrom": 1.753, "share_of_its_oxygens_on_Si": 0.31, "share_of_its_oxygens_on_Hf": 0.69}}, "Si_O_Si_bridges": 43, "oxygens_on_one_Si": 10, "O_O_bonds": 0}, "structure_from_the_learned_potentials": {"cell_angstrom": [10.5, 10.5, 28.0], "elements": "O O O O Si O O Si O Si O Si O O O O O Si Si O O Si Si Si O Si O O O Si O O O Si Si O O O Si O Si O O Si O Si O O Si O O O O O Si O O O O O O Si O Si Si O O O Si O O Si O O Hf O O O O O Hf O Hf Hf O O O Hf Hf O Hf Hf O O Hf Hf O O O O O O O O O Hf O O Hf Hf O O O O O O O Hf O O O Hf Hf Hf O Hf Hf O O O Hf O O O Hf O O O Hf O Hf O Hf O O Be Be Ge Be O O O Ge Ge O Ge Be O O O O O O O", "tags": "11101010110011101010101001111111010100000111000000000001100111001111000111221212221211212222211111112212122121221211212111211122221221122111212211111111111111111111", "positions_angstrom": [[5.308, 4.668, 11.114], [7.699, 8.194, 9.647], [9.826, 2.947, 12.152], [5.884, 2.443, 5.404], [1.432, 0.738, 11.247], [0.564, 1.267, 5.318], [4.538, 1.917, 12.005], [8.22, 1.629, 8.204], [10.157, 3.892, 9.69], [6.76, 4.885, 11.754], [4.979, 0.571, 7.169], [3.121, 4.092, 7.586], [6.451, 8.774, 11.918], [0.281, 8.459, 9.778], [1.025, 6.151, 8.86], [8.508, 2.124, 5.164], [9.151, 8.159, 11.917], [9.2, 8.319, 5.781], [1.391, 7.746, 8.825], [8.0, 7.351, 5.175], [4.191, 7.702, 12.849], [5.835, 0.018, 8.422], [7.634, 7.957, 11.237], [1.862, 1.843, 8.681], [3.276, 1.653, 5.535], [4.332, 7.862, 8.917], [8.551, 1.878, 9.768], [3.246, 2.117, 9.538], [10.374, 5.967, 11.24], [4.134, 5.47, 10.337], [7.76, 3.911, 11.019], [3.497, 4.867, 8.988], [7.012, 6.582, 7.452], [10.295, 5.499, 9.716], [3.934, 6.487, 6.073], [2.832, 8.153, 9.461], [9.583, 1.3, 7.4], [5.411, 6.386, 5.379], [4.66, 1.943, 6.353], [0.157, 7.94, 5.132], [6.974, 6.236, 5.85], [0.236, 10.245, 11.677], [5.429, 0.748, 9.818], [9.136, 3.09, 10.706], [1.915, 0.639, 7.589], [9.534, 1.0, 5.797], [1.792, 3.168, 7.718], [2.84, 7.321, 5.214], [8.152, 7.243, 8.412], [7.395, 0.229, 8.015], [2.162, 9.77, 5.328], [4.149, 7.168, 7.515], [7.429, 4.682, 5.532], [3.195, 5.057, 6.298], [1.643, 8.293, 5.711], [6.302, 8.001, 14.396], [4.966, 6.834, 9.982], [9.048, 9.944, 5.53], [7.467, 2.858, 7.446], [8.903, 5.991, 9.057], [2.918, 0.092, 10.948], [5.407, 8.703, 13.199], [4.41, 3.12, 7.442], [1.981, 0.748, 5.944], [4.098, 1.235, 10.624], [0.855, 1.449, 9.885], [5.395, 9.008, 8.656], [2.647, 1.393, 15.011], [7.337, 3.072, 5.838], [9.196, 7.953, 7.384], [1.437, 8.235, 7.308], [0.159, 8.662, 11.386], [1.426, 0.666, 17.57], [0.46, 8.294, 19.22], [2.128, 0.474, 22.44], [0.376, 6.873, 22.865], [5.633, 3.382, 16.989], [2.132, 9.721, 20.856], [8.751, 2.141, 16.882], [5.629, 9.728, 20.853], [9.128, 0.475, 22.438], [5.629, 7.201, 21.054], [9.065, 8.065, 18.417], [5.628, 0.478, 22.437], [7.466, 10.332, 15.716], [2.026, 6.185, 14.003], [5.628, 1.951, 21.047], [4.532, 1.572, 13.994], [7.38, 8.315, 21.336], [7.379, 4.433, 22.81], [5.628, 5.728, 22.442], [0.38, 3.06, 21.338], [3.88, 4.432, 22.813], [0.213, 3.725, 19.052], [2.43, 4.822, 15.322], [10.089, 0.766, 16.625], [7.514, 3.629, 19.16], [6.151, 6.016, 17.772], [3.868, 5.655, 18.874], [3.779, 3.132, 19.074], [0.379, 4.43, 22.81], [9.129, 7.196, 21.044], [5.462, 8.64, 17.02], [7.382, 6.875, 22.864], [9.582, 9.574, 17.347], [7.38, 3.065, 21.336], [2.129, 7.194, 21.05], [7.52, 5.177, 15.68], [3.878, 8.313, 21.34], [5.654, 4.39, 15.182], [7.379, 9.683, 22.812], [0.377, 9.68, 22.807], [2.046, 5.834, 17.128], [2.129, 1.944, 21.049], [4.274, 5.817, 15.763], [2.602, 8.453, 17.024], [3.877, 6.873, 22.868], [5.543, 4.42, 18.714], [9.13, 1.947, 21.049], [2.285, 3.35, 16.918], [3.753, 0.303, 18.62], [2.216, 4.477, 18.606], [3.878, 3.064, 21.338], [6.824, 1.606, 16.494], [6.678, 4.846, 13.38], [2.131, 9.436, 18.604], [2.128, 5.724, 22.442], [5.628, 4.479, 20.855], [3.878, 1.624, 22.864], [3.88, 9.682, 22.814], [3.276, 1.599, 17.141], [7.378, 1.625, 22.862], [9.126, 9.724, 20.854], [0.828, 3.621, 14.307], [5.565, 9.771, 18.771], [9.13, 4.473, 20.852], [0.379, 1.622, 22.868], [10.474, 0.852, 14.713], [3.975, 7.061, 17.387], [4.931, 10.159, 13.598], [9.128, 5.726, 22.436], [7.327, 8.549, 19.229], [0.38, 8.31, 21.336], [2.131, 4.472, 20.857], [8.912, 5.903, 18.141], [10.176, 4.01, 13.216], [7.533, 6.101, 16.954], [1.212, 1.892, 14.107], [9.278, 6.215, 12.228], [4.813, 0.976, 16.103], [6.524, 0.86, 18.306], [2.905, 5.751, 11.35], [2.638, 6.943, 12.596], [6.846, 8.729, 15.888], [3.903, 8.353, 19.222], [9.087, 4.411, 19.008], [8.006, 5.203, 14.246], [1.744, 1.738, 12.474], [8.006, 7.613, 16.615], [3.875, 3.642, 14.453], [9.302, 5.309, 13.482], [6.265, 2.463, 14.613], [1.395, 8.083, 12.215], [7.565, 6.358, 11.616]]}, "structure_after_r2SCAN": {"cell_angstrom": [10.5, 10.5, 28.0], "elements": "O O O O Si O O Si O Si O Si O O O O O Si Si O O Si Si Si O Si O O O Si O O O Si Si O O O Si O Si O O Si O Si O O Si O O O O O Si O O O O O O Si O Si Si O O O Si O O Si O O Hf O O O O O Hf O Hf Hf O O O Hf Hf O Hf Hf O O Hf Hf O O O O O O O O O Hf O O Hf Hf O O O O O O O Hf O O O Hf Hf Hf O Hf Hf O O O Hf O O O Hf O O O Hf O Hf O Hf O O Be Be Ge Be O O O Ge Ge O Ge Be O O O O O O O", "tags": "11101010110011101010101001111111010100000111000000000001100111001111000111221212221211212222211111112212122121221211212111211122221221122111212211111111111111111111", "positions_angstrom": [[5.238, 4.61, 11.075], [7.648, 8.159, 9.65], [9.753, 2.85, 12.129], [5.884, 2.443, 5.404], [1.39, 0.679, 11.207], [0.564, 1.267, 5.318], [4.477, 1.814, 12.014], [8.22, 1.629, 8.204], [10.12, 3.871, 9.69], [6.685, 4.813, 11.719], [4.979, 0.571, 7.169], [3.121, 4.092, 7.586], [6.338, 8.669, 11.892], [0.242, 8.412, 9.775], [1.006, 6.127, 8.876], [8.508, 2.124, 5.164], [9.07, 8.148, 11.901], [9.2, 8.319, 5.781], [1.368, 7.722, 8.82], [8.0, 7.351, 5.175], [4.08, 7.506, 12.824], [5.835, 0.018, 8.422], [7.569, 7.899, 11.236], [1.862, 1.843, 8.681], [3.276, 1.653, 5.535], [4.31, 7.855, 8.924], [8.528, 1.835, 9.768], [3.232, 2.122, 9.548], [10.314, 5.924, 11.269], [4.077, 5.451, 10.325], [7.716, 3.882, 10.971], [3.471, 4.871, 8.966], [7.012, 6.582, 7.452], [10.271, 5.478, 9.73], [3.934, 6.487, 6.073], [2.804, 8.13, 9.465], [9.583, 1.3, 7.4], [5.411, 6.386, 5.379], [4.66, 1.943, 6.353], [0.157, 7.94, 5.132], [6.974, 6.236, 5.85], [0.185, 10.198, 11.635], [5.418, 0.754, 9.81], [9.094, 3.055, 10.683], [1.915, 0.639, 7.589], [9.534, 1.0, 5.797], [1.792, 3.168, 7.718], [2.84, 7.321, 5.214], [8.152, 7.243, 8.412], [7.395, 0.229, 8.015], [2.162, 9.77, 5.328], [4.149, 7.168, 7.515], [7.429, 4.682, 5.532], [3.195, 5.057, 6.298], [1.643, 8.293, 5.711], [6.192, 7.804, 14.318], [4.919, 6.815, 9.995], [9.048, 9.944, 5.53], [7.467, 2.858, 7.446], [8.893, 5.991, 9.065], [2.874, 0.049, 10.882], [5.281, 8.531, 13.152], [4.41, 3.12, 7.442], [1.981, 0.748, 5.944], [4.066, 1.194, 10.602], [0.836, 1.444, 9.87], [5.362, 9.017, 8.678], [2.403, 1.142, 15.0], [7.337, 3.072, 5.838], [9.196, 7.953, 7.384], [1.437, 8.235, 7.308], [0.087, 8.612, 11.379], [1.122, 0.41, 17.502], [0.19, 7.934, 19.139], [1.812, 0.122, 22.339], [0.059, 6.52, 22.763], [5.391, 3.15, 16.909], [1.815, 9.368, 20.754], [8.504, 1.901, 16.929], [5.313, 9.376, 20.751], [8.811, 0.123, 22.337], [5.312, 6.848, 20.952], [8.781, 7.778, 18.372], [5.312, 0.125, 22.335], [7.271, 10.103, 15.728], [1.859, 5.983, 13.926], [5.312, 1.598, 20.945], [4.301, 1.363, 13.966], [7.063, 7.962, 21.235], [7.063, 4.08, 22.708], [5.312, 5.375, 22.34], [0.064, 2.708, 21.237], [3.563, 4.079, 22.711], [-0.074, 3.409, 18.964], [2.23, 4.602, 15.247], [9.789, 0.497, 16.564], [7.2, 3.307, 19.072], [5.918, 5.749, 17.733], [3.585, 5.357, 18.785], [3.473, 2.814, 18.966], [0.062, 4.078, 22.708], [8.813, 6.844, 20.942], [5.202, 8.382, 16.912], [7.065, 6.522, 22.762], [9.333, 9.32, 17.363], [7.063, 2.712, 21.234], [1.812, 6.841, 20.949], [7.336, 4.906, 15.659], [3.561, 7.96, 21.239], [5.468, 4.156, 15.099], [7.062, 9.33, 22.71], [0.061, 9.327, 22.705], [1.8, 5.589, 17.043], [1.812, 1.591, 20.947], [4.074, 5.572, 15.702], [2.316, 8.197, 16.913], [3.56, 6.521, 22.767], [5.256, 4.162, 18.628], [8.813, 1.594, 20.947], [2.033, 3.11, 16.824], [3.446, -0.015, 18.54], [1.926, 4.198, 18.508], [3.562, 2.711, 21.236], [6.568, 1.374, 16.486], [6.556, 4.686, 13.335], [1.806, 9.154, 18.49], [1.812, 5.371, 22.34], [5.312, 4.126, 20.753], [3.561, 1.271, 22.763], [3.563, 9.329, 22.712], [3.006, 1.347, 17.105], [7.061, 1.272, 22.76], [8.81, 9.371, 20.752], [0.639, 3.423, 14.309], [5.264, 9.479, 18.682], [8.813, 4.121, 20.751], [0.062, 1.269, 22.766], [10.201, 0.7, 14.65], [3.684, 6.802, 17.313], [4.76, 9.963, 13.583], [8.812, 5.374, 22.334], [7.012, 8.237, 19.141], [0.063, 7.957, 21.234], [1.814, 4.12, 20.756], [8.637, 5.59, 18.092], [10.047, 3.879, 13.225], [7.309, 5.826, 16.931], [0.997, 1.686, 14.084], [9.176, 6.065, 12.236], [4.572, 0.76, 16.081], [6.229, 0.576, 18.275], [2.806, 5.673, 11.296], [2.493, 6.817, 12.57], [6.64, 8.49, 15.851], [3.59, 8.036, 19.12], [8.787, 4.056, 18.892], [7.852, 5.016, 14.238], [1.693, 1.609, 12.499], [7.774, 7.349, 16.572], [3.672, 3.41, 14.4], [9.165, 5.164, 13.489], [6.056, 2.226, 14.586], [1.312, 8.041, 12.243], [7.51, 6.293, 11.637]]}, "run_times": ["melt and quench of 2 cells with the learned potential PET-MAD, 64 runs (164 atoms): 3,076 to 6,267 s each on 4 vCPUs (AMD EPYC).", "r²SCAN relaxation, 128 runs (164 atoms): 103 to 547 s each on 16 vCPUs (AMD EPYC, Intel Xeon).", "HSE06 single point, 4 runs (164 atoms): 415 to 1,285 s each on 16 vCPUs (AMD EPYC, Intel Xeon)."]}